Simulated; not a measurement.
{"film": "Mo", "face": "Mo(111)", "precursor": "Mo(N(CH3)2)4", "co_reactants": ["O3"], "about": "A calculated cycle of thermal atomic layer deposition (ALD), in growth on one face of the film itself, so it says nothing of nucleation on another material. Its values are calculated, and use a measurement only where they say so. The precursor and the process may never have been tried, and volatility wasn't calculated. * marks an adsorbed species, (g) a gas and (s) a solid. Formulas show which atoms are joined, and no multiple bonds.", "caveat": "In rev-vdW-DF2's tests of this slab with Cl, CO and an adatom, a finer k-mesh than the energies' moved an energy of adsorption by up to 0.03 eV (1.5%), a wider cell (where the site was the same) by 0.010 eV (0.6%), and more held layers by 0.06 eV (3.7%), where the percentages are of those energies' mean size.", "series": ["Thermal ALD on Mo(111) with O3, in which the metal's precursor changes", "Thermal ALD on Mo(111) from Mo(N(CH3)2)4, in which the co-reactant changes", "Thermal ALD from Mo(N(CH3)2)4 and O3, in which the film or its face changes"], "conditions": "Mo(N(CH3)2)4 at 10 Pa for 2 s, then O3 at 100 Pa for 10 s, each followed by 5 s in vacuum.", "method": {"slab": "The slab was cut from the crystal at rev-vdW-DF2's lattice (a = 3.149 Å), and is 9.7 Å thick, with its lowest 50% of atoms held. In rev-vdW-DF2 its surface energy is 8% above that of the lowest face that was tried, (110).", "dft": "Plane-wave PAW DFT in our DFT code. Each adsorbed fragment and each step was calculated alone on a slab about 11 to 14 Å wide. Learned potentials proposed poses and paths, and rev-vdW-DF2 gave the structures and the adsorbates' harmonic vibrations. r²SCAN+rVV10, optB88-vdW and RPBE are single points on those. optB88-vdW is close kin to rev-vdW-DF2, so their agreement shows little. RPBE has no dispersion, and can leave a molecule unbound on those structures, which acts as a false barrier to its landing, so its kinetics means little for bulky precursors.", "network": "The steps were listed by rule: the loss of each ligand, the scissions of small fragments, chosen transfers of H and of ligands, and the ways to volatile products. A step outside that list may be faster. A metal complex or silane that any of our cycles doses is taken only in the pose in which it lands, even where a step makes it on the face. Some have a form that is lower by 0.2 to about 2 eV, so such a step can be far too slow. A larger ligand breaks down only by the one or two routes that a rough search with the learned potential PET-MAD found easiest, and takes H in one order. That choice matters: for one Ru precursor, adding other cycles' carbon fragments cut the growth 7 to 600 times, and the precursor's own deposition thousands of times.", "rates": "Harmonic transition-state theory, on the adsorbates' own modes less a saddle's lowest, with those under 50 cm⁻¹ raised to that, and ideal gases with their full entropy. There's no tunnelling, and equivalent paths count once. Diffusion and a molecule's landing in its adsorbed state are assumed to have no barrier. An atom joins or leaves a solid, with no barrier, as a bare adatom. On a flat face a lone one usually lies well above the solid, so the last ligand may leave more easily at a real step or island. A metal atom can also do so with one of the face's O, as at a kink, and in a further run with one halogen. Either can give etching, which may or may not be real. Where DFT's layers of a compound film's own elements, or of Al or Zn, gather into islands, atoms also pass straight between those and the solids, which can speed etching as well as growth, though a step's values are a lone adatom's. Other atoms first have to leave theirs.", "simulation": "Our own mean-field rate equations, with 15 sites a nm² and nothing fitted to measurements, ran from the clean face for up to 100 cycles. Residues can go on building up for thousands, so even a growth that isn't marked as still changing may later fall, or stop. By-products never return, one with a metal, Si or B but no C or H leaves no faster than its vapour pressure in that functional allows (where it isn't also a reactant, and the calculated solids and 100 Pa of O2 can make it up; RPBE's is often many powers of ten above the others', and can give false etching), and the face keeps its structure. In a cycle, residues stay on top and block the face, and a solid that their chemical potentials favour is only noted. The precursor was also run by itself, on the steps that all its cycles on this face share, and once more with its metal's carbides, nitrides, oxides and phosphides free to grow and one atomic layer of the film within reach. Any carbon of its own can also become graphite, with no barrier, in a third such run, and in no other. In those three its own O, and its N except on a nitride, are crowded as its other fragments are. No other solid has a surface of its own, so the model can miss the growth of an oxide that ends a real window. The cycles ended sooner only where they repeated exactly, or were very slow to integrate. Any others are marked as still changing if their deposit varied by over 5% plus 0.005 atoms a nm² in the last 30, unless they swing. A swing's mean can depend on the time steps. Bare foreign adatoms that are under 1e-20 a site name no solid, unless the face also holds islands of them, or bare carbon chains.", "crowding": "A fragment's binding weakens as in DFT's layers of it, or of one with the same two or more atoms other than H, and steeply beyond the densest, which a small cell can make too sharp for a large ligand. Any other, and NH3, is raised by the layer's spreading pressure times its van der Waals footprint, and if it's volatile by at most its binding. Any attraction in DFT's layers is left out, unless single atoms gather into islands. A gas with a calculated vapour pressure counts as volatile above 1e-4 Pa, a sharp switch that can itself start or stop the growth. Only this cycle's own layers lend their curves, so another cycle on this face may crowd the same fragment differently. A molecule that may lie on top of the layer takes almost no room, so one that evaporates slowly can pile up past a layer. A metal complex's saddle is raised as its reactants are, and any other by the mean of its two sides. There are no hydrogen bonds between unlike species, so NH3 and H2O are hindered too much. In 5678 of our rev-vdW-DF2 calculations of a fragment or a saddle in a layer of another, made after this rule was chosen, the mean rise was 0.52 eV, and 0.80 eV by this rule, whose mean error was 0.50 eV (77% of the rises' mean size). 40% of those layers were of O, CO, Cl or F, and 75% on pure metals. A full layer can jam, since a step's products need their whole size in it, which can give a false lack of growth. Growth can be very sensitive to those sizes: making one residue 7% smaller cut one cycle's a hundredfold, and giving fragments that differ only in H their own sizes, in place of one, moved some onsets by over 200 K, in several functionals alike. The model also assumes that H crowds only H, that bare metal atoms crowd only each other, that a co-reactant's own O, N, halogen, Si, B, Al or Zn species crowd only each other (but for O beside a halide or oxide precursor), and that all the rest crowd each other. In DFT's layers those groups do crowd each other. The assumption stands in for a real layer's defects and for reactions on top of it, so the groups' amounts can add up to more than a real face holds. One further run has a single group. Where a layer was calculated in two cells, and its lone fragment binds more strongly in the wider one than in the narrower, that gain is left out, as is any smaller repulsion. Here an adsorbed metal atom with two or more O and nothing else is crowded as those O are, since by its footprint it would take the place of a layer of O. DFT's few cells of such oxides among O crowd them less than that, so their escape may be underestimated."}, "checks_against_measurements": ["This model missed our pass mark against published processes (70% of each outcome right, and temperatures within 50 K, better than guessing their median and 75% in order). So did an earlier version, whose cases guided its changes. It ran at its own doses, on flat faces, and is fitted to no case, but wasn't built blind to any. Growth counted, self-limited or not, at any temperature that the paper tried, unless one foreign solid stayed favoured. The figures are rev-vdW-DF2's. Its new cases are too few for a pass. Of 6 processes that grew the metal, it grew it in 3, but all of those are just old cases with one more dose. In 6 that grew an oxide or a nitride, it grew no metal, but nothing else either. For 7 precursors, its temperatures of decomposition were a mean 219 K from the published ones (42% of the absolute temperature; +162 K with its sign), or 120 K (23%; +40 K) if their carbon can become graphite, against 85 K for guessing their median. Many of the published ones are only upper bounds, and one is disputed. On the old cases, which are no test of the changes, it grew the metal in 19 of the 24 that did (RPBE in 4, and rev-vdW-DF2 in 2 if every adsorbate crowds every other), and wrongly in 3 of the 11 that didn't. It was off by 78 K (16%; +58 K) in 18 lowest reported temperatures of growth, against 47 K for guessing, and by 267 K (50%; +255 K) in 8 of decomposition, or 126 K (24%; +37 K) with graphite, against 86 K. Temperatures outside 50 to 650 °C count as those ends, and without graphite 9 of the 15 precursors didn't decompose below 650 °C. Most of the processes that grew the metal burn the ligands of Ru, Rh or Ir, and none confirms the model's growth from a chloride, or of a silicide or an aluminide.", "The model also missed our pass mark on published processes for Co, Cu, Ni, Pt, W and four nitrides, with no silicide or aluminide among them. They were listed beforehand, but the model was then changed after runs on closely related cycles, and a few weren't calculated. In rev-vdW-DF2 it grew the metal in 13 of 15 that did (7 if every adsorbate crowds every other, and 4 in RPBE), though two of those were only a Cu precursor's own decomposition. The count stayed at 13 until more of nitrogen's steps were added, which made it 14, but that came after these results had been seen, so the gain is no test. It grew the metal in just 2 of 12 more that had been set aside as poorer tests. It grew a conducting nitride in 2 of 10 that did, and only from 450 °C. Of 28 that gave an oxide, another nitride or nothing, it wrongly grew the conductor in 11 (4 with that crowding), and nothing in 14. With O₂ or O₃ as the only co-reactant, all 12 processes of Co, Cu, Ni and W really gave oxides, but it gave the metal in 7. It was off by a mean 122 K (23% of the absolute temperature; +89 K with its sign) in 11 lowest reported temperatures of growth, most of all on the nitrides, against 79 K for guessing their median. In 11 temperatures of decomposition, many only bounds and none on Cu or Ni, it was off by 264 K (51%; +264 K), or 135 K (26%; +84 K) with graphite, against 66 K. Those figures count as 650 °C the 2 that didn't grow below that, and the 7 that didn't decompose (1 with graphite).", "Against the tabulated enthalpies of 26 whole reactions of 12 precursors (halides, carbonyls and RuO₄), for each molecule of precursor, the mean absolute error was 1.57 eV (47% of the mean size) in rev-vdW-DF2, 1.59 (47%) in r²SCAN+rVV10, 1.94 (57%) in optB88-vdW and 1.76 (52%) in RPBE. Every one was too far uphill in every method, so the methods' spread doesn't show this error. VASP repeated three of them in all but RPBE, and was a further 0.05 to 0.36 eV uphill (2% to 13% of the error). In rev-vdW-DF2, 93 differences between them of over 0.3 eV (5.1 on average) were 15% off, and 95% had the right sign. So rev-vdW-DF2 missed our pass mark (0.5 eV and 15%). For 3 that burn two precursors' ligands, the mean absolute error was 5.53 eV (8.9% of the mean size) in rev-vdW-DF2, 4.46 (7.1%) in r²SCAN+rVV10, 5.67 (9.1%) in optB88-vdW and 4.88 (7.8%) in RPBE. So rev-vdW-DF2 missed our pass mark (the same).", "Against 15 barriers of small molecules on Ru, Rh, Ir and NiAl, derived from measurements (three are those of functionals that match molecular beams, one of them RPBE), the mean absolute error was 0.41 eV (46% of the mean size) in rev-vdW-DF2, 0.50 (55%) in r²SCAN+rVV10, 0.35 (39%) in optB88-vdW and 0.16 (18%) in RPBE. On average rev-vdW-DF2 put the 7 from the gas 0.56 eV (77%) too low, the 5 splittings on the surface 0.29 eV (31%) too low and the 3 recombinations 0.28 eV (22%) too high. In rev-vdW-DF2, 29 differences between them of over 0.2 eV (0.87 on average) were 58% off, and 86% had the right sign. So rev-vdW-DF2 missed our pass mark (0.2 eV and 25%, with differences under 50% off and 85% right in sign). RPBE met it. Trends between faces are barely tested. No measured case had a halogen, a precursor or a large ligand, or was on Mo or a silicide.", "Against 9 binding energies of H, O and small molecules on Ru, Rh and Ir, derived from measurements, the mean absolute error was 0.33 eV (29% of the mean size) in rev-vdW-DF2, 0.49 (43%) in r²SCAN+rVV10, 0.33 (29%) in optB88-vdW and 0.29 (25%) in RPBE. In rev-vdW-DF2, all of them were too strong. RPBE's error is mostly that of NH₃ and two alkanes, which it binds too weakly or not at all. In rev-vdW-DF2, 7 differences between them of over 0.2 eV (0.61 on average) were 25% off, and 100% had the right sign. So rev-vdW-DF2 missed our pass mark (0.2 eV and 25%, with differences under 50% off and 85% right in sign). Trends between faces are barely tested. No measured case had a halogen, a precursor or a large ligand, or was on Mo or a compound."], "this_network": {"fragments": 74, "steps": {"with a saddle": 144, "dropped, since a fragment of theirs falls apart by itself": 2, "left out for want of a value": 1}, "layers": 17, "left_out": ["Mo(N(CH3)2)4* + H* → Mo(N(CH3)2)3* + HN(CH3)2*"]}, "how_steps_are_given": "Each functional's list is the reaction energy and the barrier (electronic, in eV), and log10 of the rate constant per second at 200, 300 and 400 °C. All are for the bare face, and count from reactants that lie apart, so crowding changes them. A rate is the constant times each reactant's coverage, and a landing's is for one site at its dose's pressure. The bonds and the prefactor are rev-vdW-DF2's, and the prefactor goes with the electronic barrier at 300 °C. The lists of fastest steps rank only scissions, chosen transfers and desorption, and not additions or most other reverse steps, which may be faster.", "cycle": {"simulation": "rev-vdW-DF2's at 375 °C", "outcome": "self-limited growth", "its last cycle's balance for each Mo atom, to two figures, without traces but with side reactions, which an endless supply of gas can make huge": "Mo(N(CH3)2)4(g) + 6.4e+06 O3(g) → Mo(s) + 0.19 CH3NCH2(g) + 7.2 CO2(g) + 0.46 CO(g) + 12 H2(g) + 1.9 N2(g) + 9.6e+06 O2(g)", "doubt": "For its gases to leave at 375 °C, the model's crowding has to weaken their binding: O2's by at least 5.2 eV. On a real face they may stay, or react in another way.", "route": "One closed route along that cycle's net flows, for one unit of Mo. Others run beside it, so its net reaction needn't be the balance.", "net": {"reaction": "Mo(N(CH3)2)4(g) + 16/3 O3(g) → Mo(s) + 8 CO2(g) + 12 H2(g) + 2 N2(g)", "electronic energy, and free energy at 200, 300 and 400 °C with each gas at 1 bar, in eV": {"rev-vdW-DF2": [-35.77, -47.3, -49.25, -51.23], "r²SCAN+rVV10": [-37.03, -48.57, -50.52, -52.49], "optB88-vdW": [-36.2, -47.73, -49.68, -51.65], "RPBE": [-37.23, -48.76, -50.71, -52.68]}, "agreement": "The functionals agree on the sign at 300 °C, where they differ by up to 1.46 eV, or 3% of its mean size.", "by_other_methods": {"about": "Enthalpy at 298 K, partly from measurement. The gases and the solid's free atoms are in each method, in Gaussians, with rev-vdW-DF2's vibrations. The atoms condense by their elements' measured enthalpies of sublimation (CRC Handbook, 2000), and a compound forms from its elements in rev-vdW-DF2. It has no spin–orbit coupling, whose lowering of a heavy atom would put deposition further downhill. No rate or simulation uses it. Against the tabulated enthalpies of 12 reductions of gaseous halides and oxides by H₂, the mean absolute error was 0.46 eV (20% of the mean size) in ωB97M-V, 0.55 (23%) in ωB97M(2) and 0.35 (15%) in CCSD(T). So ωB97M-V missed our pass mark (0.5 eV and 15%). On the 26 reactions by which the slabs' methods were checked, the mean absolute error was 0.72 eV (21% of the mean size) in ωB97M-V, 0.85 (25%) in ωB97M(2) and 0.32 (9.4%) in CCSD(T). On the 3 that burn ligands, the mean absolute error was 1.68 eV (2.7% of the mean size) in ωB97M-V, 1.68 (2.7%) in ωB97M(2) and 0.32 (2.1%) in CCSD(T) (on the 1 that gave a value). No scored case had Rh or Ir.", "enthalpy_at_25_°C_eV": {"CCSD(T)": -41.96, "ωB97M-V": -42.83, "ωB97M(2)": -42.82}}}, "doses": [{"dose": "Mo(N(CH3)2)4", "sum": "Mo(N(CH3)2)4(g) → Mo(s) + 12 H2(g) + 2 N2(g) + 4 C2*", "steps": [{"step": "Mo(N(CH3)2)4(g) → Mo(N(CH3)2)4*", "rev-vdW-DF2": [-3.58, 0.0, 3.7, 3.6, 3.6], "r²SCAN+rVV10": [-4.0, 0.0, 3.7, 3.6, 3.6], "optB88-vdW": [-3.58, 0.0, 3.7, 3.6, 3.6], "RPBE": [-0.41, 0.0, -1.1, -1.6, -2.0]}, {"step": "Mo(N(CH3)2)4* → Mo(N(CH3)2)3* + N(CH3)2*", "rev-vdW-DF2": [-3.11, 0.01, 12.4, 12.4, 12.5], "r²SCAN+rVV10": [-3.28, 0.02, 12.3, 12.4, 12.4], "optB88-vdW": [-3.07, 0.0, 12.5, 12.6, 12.6], "RPBE": [-3.34, 0.0, 12.9, 12.9, 12.8], "bonds_at_the_saddle": "Mo–N 2.57 Å", "log10_prefactor": 12.6}, {"step": "Mo(N(CH3)2)3* → Mo(N(CH3)2)2* + N(CH3)2*", "rev-vdW-DF2": [-0.51, 0.08, 12.1, 12.3, 12.3], "r²SCAN+rVV10": [-0.63, 0.09, 12.0, 12.1, 12.3], "optB88-vdW": [-0.45, 0.07, 12.2, 12.4, 12.4], "RPBE": [-0.52, 0.0, 13.0, 13.0, 13.0], "bonds_at_the_saddle": "Mo–N 2.74 Å", "log10_prefactor": 13.0}, {"step": "Mo(N(CH3)2)2* → Mo(CH3NCH2)(N(CH3)2)* + H*", "rev-vdW-DF2": [-0.17, 0.47, 9.4, 10.0, 10.5], "r²SCAN+rVV10": [-0.28, 0.49, 9.1, 9.8, 10.3], "optB88-vdW": [-0.06, 0.55, 8.6, 9.3, 9.9], "RPBE": [0.01, 0.57, 8.3, 9.1, 9.7], "bonds_at_the_saddle": "C–H 1.57 Å", "log10_prefactor": 14.1}, {"step": "Mo(CH3NCH2)(N(CH3)2)* → Mo(N(CH3)2)* + CH3NCH2*", "rev-vdW-DF2": [-0.05, 0.63, 6.5, 7.7, 8.6], "r²SCAN+rVV10": [-0.04, 0.69, 5.9, 7.2, 8.2], "optB88-vdW": [-0.08, 0.55, 7.3, 8.4, 9.2], "RPBE": [-0.04, 0.48, 8.2, 9.1, 9.8], "bonds_at_the_saddle": "Mo–N 2.76 Å", "log10_prefactor": 13.3}, {"step": "Mo(N(CH3)2)* → Mo(CH3NCH2)* + H*", "rev-vdW-DF2": [-0.02, 0.55, 8.1, 8.9, 9.5], "r²SCAN+rVV10": [-0.1, 0.54, 8.2, 9.0, 9.6], "optB88-vdW": [0.04, 0.63, 7.2, 8.2, 8.9], "RPBE": [0.2, 0.62, 7.4, 8.3, 9.0], "bonds_at_the_saddle": "C–H 1.56 Å", "log10_prefactor": 13.8}, {"step": "Mo(CH3NCH2)* → Mo* + CH3NCH2*", "rev-vdW-DF2": [-0.06, 0.65, 6.1, 7.4, 8.3], "r²SCAN+rVV10": [-0.03, 0.71, 5.5, 6.8, 7.8], "optB88-vdW": [-0.06, 0.61, 6.5, 7.7, 8.5], "RPBE": [0.01, 0.52, 7.5, 8.5, 9.2], "bonds_at_the_saddle": "Mo–N 2.76 Å", "log10_prefactor": 13.1}, {"step": "N(CH3)2* → CH3NCH2* + H*", "times": "2", "rev-vdW-DF2": [-0.3, 0.61, 7.2, 8.2, 8.8], "r²SCAN+rVV10": [-0.33, 0.66, 6.7, 7.7, 8.5], "optB88-vdW": [-0.26, 0.68, 6.5, 7.6, 8.4], "RPBE": [-0.24, 0.64, 6.9, 7.9, 8.6], "bonds_at_the_saddle": "C–H 1.55 Å", "log10_prefactor": 13.6}, {"step": "CH3NCH2* → CH3NCH* + H*", "times": "4", "rev-vdW-DF2": [-0.12, 0.51, 9.1, 9.9, 10.4], "r²SCAN+rVV10": [-0.21, 0.52, 9.0, 9.8, 10.3], "optB88-vdW": [-0.04, 0.55, 8.7, 9.5, 10.1], "RPBE": [0.03, 0.49, 9.3, 10.1, 10.5], "bonds_at_the_saddle": "C–H 1.62 Å", "log10_prefactor": 14.3}, {"step": "CH3NCH* → CH3NC* + H*", "times": "4", "rev-vdW-DF2": [-0.39, 0.32, 10.4, 10.8, 11.1], "r²SCAN+rVV10": [-0.42, 0.34, 10.2, 10.7, 11.0], "optB88-vdW": [-0.38, 0.37, 9.9, 10.4, 10.8], "RPBE": [-0.42, 0.34, 10.2, 10.7, 11.0], "bonds_at_the_saddle": "C–H 1.44 Å", "log10_prefactor": 13.7}, {"step": "CH3NC* → CH2NC* + H*", "times": "4", "rev-vdW-DF2": [-0.07, 0.69, 6.4, 7.5, 8.2], "r²SCAN+rVV10": [-0.15, 0.68, 6.6, 7.6, 8.3], "optB88-vdW": [-0.03, 0.78, 5.5, 6.7, 7.6], "RPBE": [0.06, 0.85, 4.8, 6.1, 7.1], "bonds_at_the_saddle": "C–H 1.49 Å", "log10_prefactor": 13.6}, {"step": "CH2NC* → CHNC* + H*", "times": "4", "rev-vdW-DF2": [-0.32, 0.39, 10.1, 10.6, 10.9], "r²SCAN+rVV10": [-0.38, 0.38, 10.1, 10.6, 11.0], "optB88-vdW": [-0.3, 0.44, 9.6, 10.1, 10.6], "RPBE": [-0.4, 0.35, 10.5, 10.9, 11.2], "bonds_at_the_saddle": "C–H 1.51 Å", "log10_prefactor": 14.0}, {"step": "CHNC* → CN* + CH*", "times": "4", "rev-vdW-DF2": [-0.98, 0.66, 6.6, 7.7, 8.6], "r²SCAN+rVV10": [-1.08, 0.63, 6.9, 8.0, 8.8], "optB88-vdW": [-0.92, 0.7, 6.1, 7.3, 8.2], "RPBE": [-0.73, 0.83, 4.8, 6.2, 7.3], "bonds_at_the_saddle": "N–C 1.79 Å", "log10_prefactor": 13.5}, {"step": "CN* → C* + N*", "times": "4", "rev-vdW-DF2": [-0.18, 0.78, 5.0, 6.4, 7.4], "r²SCAN+rVV10": [-0.16, 0.86, 4.1, 5.7, 6.8], "optB88-vdW": [-0.2, 0.79, 5.0, 6.4, 7.4], "RPBE": [-0.17, 0.79, 4.9, 6.3, 7.3], "bonds_at_the_saddle": "C–N 1.98 Å", "log10_prefactor": 13.3}, {"step": "CH* → C* + H*", "times": "4", "rev-vdW-DF2": [0.03, 0.78, 6.3, 7.5, 8.4], "r²SCAN+rVV10": [-0.04, 0.78, 6.2, 7.5, 8.4], "optB88-vdW": [0.02, 0.84, 5.6, 7.0, 7.9], "RPBE": [0.0, 0.78, 6.3, 7.5, 8.4], "bonds_at_the_saddle": "C–H 1.49 Å", "log10_prefactor": 14.4}, {"step": "2 H* → H2*", "times": "12", "rev-vdW-DF2": [0.9, 1.0, 2.9, 4.7, 6.0], "r²SCAN+rVV10": [1.05, 1.12, 1.6, 3.7, 5.1], "optB88-vdW": [0.91, 1.03, 2.6, 4.5, 5.8], "RPBE": [0.9, 1.0, 2.9, 4.7, 6.0], "bonds_at_the_saddle": "H–H 1.21 Å", "log10_prefactor": 13.5}, {"step": "H2* → H2(g)", "times": "12", "rev-vdW-DF2": [0.22, 0.22, 12.4, 12.7, 12.9], "r²SCAN+rVV10": [0.3, 0.3, 11.6, 12.0, 12.3], "optB88-vdW": [0.19, 0.19, 12.8, 13.0, 13.1], "RPBE": [0.03, 0.03, 13.0, 13.1, 13.1], "log10_prefactor": 14.7}, {"step": "2 N* → N2*", "times": "2", "rev-vdW-DF2": [1.75, 1.91, -6.9, -3.4, -0.9], "r²SCAN+rVV10": [1.78, 1.98, -7.8, -4.1, -1.5], "optB88-vdW": [1.78, 1.94, -7.2, -3.7, -1.1], "RPBE": [1.71, 1.89, -6.8, -3.3, -0.8], "bonds_at_the_saddle": "N–N 1.68 Å", "log10_prefactor": 13.3}, {"step": "N2* → N2(g)", "times": "2", "rev-vdW-DF2": [1.41, 1.41, 1.6, 4.1, 5.9], "r²SCAN+rVV10": [1.54, 1.54, 0.1, 2.9, 4.9], "optB88-vdW": [1.26, 1.26, 3.2, 5.4, 7.0], "RPBE": [0.43, 0.43, 12.0, 12.7, 13.1], "log10_prefactor": 16.5}, {"step": "Mo* → Mo(s)", "reaction_energy_eV": {"rev-vdW-DF2": -0.21, "r²SCAN+rVV10": -0.24, "optB88-vdW": -0.19, "RPBE": -0.17}}, {"step": "CCO* → C2* + O*", "times": "4", "rev-vdW-DF2": [-1.1, 0.66, 6.5, 7.6, 8.5], "r²SCAN+rVV10": [-1.18, 0.64, 6.6, 7.8, 8.6], "optB88-vdW": [-1.12, 0.63, 6.7, 7.9, 8.7], "RPBE": [-0.87, 0.75, 5.5, 6.8, 7.8], "bonds_at_the_saddle": "C–O 1.70 Å", "log10_prefactor": 13.4}, {"step": "C* + O* → CO*", "times": "4", "rev-vdW-DF2": [0.9, 1.55, -2.9, -0.1, 1.9], "r²SCAN+rVV10": [0.99, 1.65, -4.0, -1.0, 1.2], "optB88-vdW": [0.9, 1.55, -3.0, -0.1, 1.9], "RPBE": [0.62, 1.44, -1.8, 0.8, 2.7], "bonds_at_the_saddle": "C–O 1.76 Å", "log10_prefactor": 13.5}, {"step": "CO* + C* → CCO*", "times": "4", "rev-vdW-DF2": [-0.58, 0.14, 10.9, 11.2, 11.4], "r²SCAN+rVV10": [-0.63, 0.12, 11.2, 11.4, 11.6], "optB88-vdW": [-0.54, 0.15, 10.9, 11.2, 11.4], "RPBE": [-0.52, 0.14, 11.0, 11.3, 11.5], "bonds_at_the_saddle": "C–C 2.15 Å", "log10_prefactor": 12.5}]}, {"dose": "O3", "sum": "16/3 O3(g) + 4 C2* → 8 CO2(g)", "steps": [{"step": "O3(g) → 3 O*", "times": "16/3", "note": "No minimum was found for O3*, whose pieces stand for it.", "rev-vdW-DF2": [-12.58, 0.0, 5.1, 5.0, 5.0], "r²SCAN+rVV10": [-13.39, 0.0, 5.1, 5.0, 5.0], "optB88-vdW": [-12.69, 0.0, 5.1, 5.0, 5.0], "RPBE": [-11.01, 0.0, 5.1, 5.0, 5.0]}, {"step": "C2* + O* → CCO*", "times": "4", "rev-vdW-DF2": [1.1, 1.76, -5.7, -2.5, -0.2], "r²SCAN+rVV10": [1.18, 1.82, -6.4, -3.0, -0.7], "optB88-vdW": [1.12, 1.76, -5.7, -2.5, -0.2], "RPBE": [0.87, 1.62, -4.3, -1.2, 0.9], "bonds_at_the_saddle": "C–O 1.70 Å", "log10_prefactor": 13.0}, {"step": "CCO* → CO* + C*", "times": "4", "rev-vdW-DF2": [0.58, 0.72, 5.8, 7.1, 8.0], "r²SCAN+rVV10": [0.63, 0.75, 5.5, 6.9, 7.8], "optB88-vdW": [0.54, 0.69, 6.2, 7.4, 8.3], "RPBE": [0.52, 0.65, 6.6, 7.7, 8.6], "bonds_at_the_saddle": "C–C 2.15 Å", "log10_prefactor": 13.5}, {"step": "C* + O* → CO*", "times": "4", "values": "as above"}, {"step": "CO* + O* → CO2*", "times": "8", "rev-vdW-DF2": [0.59, 1.16, 0.4, 2.6, 4.1], "r²SCAN+rVV10": [0.58, 1.12, 0.9, 2.9, 4.4], "optB88-vdW": [0.52, 1.18, 0.2, 2.4, 4.0], "RPBE": [0.25, 1.17, 0.3, 2.5, 4.0], "bonds_at_the_saddle": "O–C 1.57 Å", "log10_prefactor": 12.8}, {"step": "CO2* → CO2(g)", "times": "8", "rev-vdW-DF2": [2.0, 2.0, -4.9, -1.3, 1.3], "r²SCAN+rVV10": [2.23, 2.23, -7.4, -3.3, -0.4], "optB88-vdW": [2.03, 2.03, -5.2, -1.5, 1.1], "RPBE": [1.29, 1.29, 2.6, 5.0, 6.6], "log10_prefactor": 16.4}]}]}, "competing_reactions": {"fastest_steps_of_each_reactant_and_ligand": {"Mo(N(CH3)2)4*": [{"step": "Mo(N(CH3)2)4* → Mo(N(CH3)2)3* + N(CH3)2*", "values": "as above"}, {"step": "Mo(N(CH3)2)4* → Mo(CH3NCH2)(N(CH3)2)3* + H*", "rev-vdW-DF2": [-1.06, 0.31, 11.3, 11.5, 11.7], "r²SCAN+rVV10": [-1.22, 0.33, 11.1, 11.4, 11.5], "optB88-vdW": [-0.95, 0.33, 11.2, 11.4, 11.6], "RPBE": [-0.78, 0.28, 11.7, 11.8, 11.9], "bonds_at_the_saddle": "C–H 1.52 Å", "log10_prefactor": 14.3}, {"step": "Mo(N(CH3)2)4* + O* → Mo(CH3NCH2)(N(CH3)2)3* + OH*", "rev-vdW-DF2": [-0.44, 0.73, 6.8, 7.8, 8.5], "r²SCAN+rVV10": [-0.58, 0.69, 7.2, 8.1, 8.8], "optB88-vdW": [-0.34, 0.71, 7.0, 8.0, 8.7], "RPBE": [-0.38, 0.73, 6.7, 7.8, 8.5], "bonds_at_the_saddle": "C–H 1.41 Å, H–O 1.25 Å", "log10_prefactor": 14.2}, {"step": "Mo(N(CH3)2)4* → Mo(N(CH3)2)4(g)", "rev-vdW-DF2": [3.58, 3.58, -16.0, -9.5, -4.9], "r²SCAN+rVV10": [4.0, 4.0, -20.5, -13.2, -8.1], "optB88-vdW": [3.58, 3.58, -16.0, -9.5, -4.9], "RPBE": [0.41, 0.41, 13.0, 13.1, 13.1], "log10_prefactor": 22.0}], "N(CH3)2*": [{"step": "N(CH3)2* → CH3NCH2* + H*", "values": "as above"}]}, "the_precursor_alone": {"about": "One dose and purge of the precursor on the clean face at 400 °C, in rev-vdW-DF2's simulation.", "gases_given_off_less_taken_up_per_nm2": {"H2(g)": 17, "N2(g)": 2.8, "Mo(N(CH3)2)4(g)": -1.5, "CH3NCH2(g)": 0.35}, "left_on_each_nm2": {"C2*": 5.7, "Mo*": 0.97, "N*": 0.13, "C*": 0.051}, "one_of_its_routes": "Mo(N(CH3)2)4(g) → Mo(s) + 12 H2(g) + 2 N2(g) + 4 C2*", "steps": [{"step": "Mo(N(CH3)2)4(g) → Mo(N(CH3)2)4*", "values": "as above"}, {"step": "Mo(N(CH3)2)4* → Mo(N(CH3)2)3* + N(CH3)2*", "values": "as above"}, {"step": "Mo(N(CH3)2)3* → Mo(N(CH3)2)2* + N(CH3)2*", "values": "as above"}, {"step": "Mo(N(CH3)2)2* → Mo(CH3NCH2)(N(CH3)2)* + H*", "values": "as above"}, {"step": "Mo(CH3NCH2)(N(CH3)2)* → Mo(N(CH3)2)* + CH3NCH2*", "values": "as above"}, {"step": "Mo(N(CH3)2)* → Mo(CH3NCH2)* + H*", "values": "as above"}, {"step": "Mo(CH3NCH2)* → Mo* + CH3NCH2*", "values": "as above"}, {"step": "N(CH3)2* → CH3NCH2* + H*", "times": "2", "values": "as above"}, {"step": "CH3NCH2* → CH3NCH* + H*", "times": "4", "values": "as above"}, {"step": "CH3NCH* → CH3NC* + H*", "times": "4", "values": "as above"}, {"step": "CH3NC* → CH2NC* + H*", "times": "4", "values": "as above"}, {"step": "CH2NC* → CHNC* + H*", "times": "4", "values": "as above"}, {"step": "CHNC* → CN* + CH*", "times": "4", "values": "as above"}, {"step": "CN* → C* + N*", "times": "4", "values": "as above"}, {"step": "CH* → C* + H*", "times": "4", "values": "as above"}, {"step": "2 C* → C2*", "times": "4", "rev-vdW-DF2": [-0.78, 1.27, -0.8, 1.6, 3.3], "r²SCAN+rVV10": [-0.82, 1.28, -0.8, 1.6, 3.2], "optB88-vdW": [-0.76, 1.18, 0.2, 2.4, 4.0], "RPBE": [-0.76, 1.16, 0.5, 2.6, 4.2], "bonds_at_the_saddle": "C–C 3.21 Å", "log10_prefactor": 12.8}, {"step": "2 H* → H2*", "times": "12", "values": "as above"}, {"step": "H2* → H2(g)", "times": "12", "values": "as above"}, {"step": "2 N* → N2*", "times": "2", "values": "as above"}, {"step": "N2* → N2(g)", "times": "2", "values": "as above"}, {"step": "Mo* → Mo(s)", "values": "as above"}]}, "by_thermodynamics": {"about": "Each reactant's most favourable overall reaction by itself or with the film, whatever its rate, among the calculated solids and this network's gases, by rev-vdW-DF2's free energy at 300 °C.", "Mo(N(CH3)2)4": {"reaction": "23 Mo(s) + Mo(N(CH3)2)4(g) → 8 Mo2C(s) + 4 Mo2N(s) + 12 H2(g)", "electronic energy, and free energy at 200, 300 and 400 °C with each gas at 1 bar, in eV": {"rev-vdW-DF2": [-6.61, -15.47, -16.73, -18.03], "r²SCAN+rVV10": [-4.98, -13.84, -15.09, -16.4], "optB88-vdW": [-6.14, -14.99, -16.25, -17.55], "RPBE": [-2.38, -11.24, -12.49, -13.79]}, "agreement": "The functionals agree on the sign at 300 °C, where they differ by up to 4.24 eV, or 28% of its mean size."}, "O3": {"reaction": "3/2 Mo(s) + O3(g) → 3/2 MoO2(s)", "electronic energy, and free energy at 200, 300 and 400 °C with each gas at 1 bar, in eV": {"rev-vdW-DF2": [-10.72, -9.65, -9.43, -9.23], "r²SCAN+rVV10": [-11.53, -10.45, -10.24, -10.03], "optB88-vdW": [-11.21, -10.13, -9.92, -9.71], "RPBE": [-9.26, -8.18, -7.97, -7.76]}, "agreement": "The functionals agree on the sign at 300 °C, where they differ by up to 2.27 eV, or 24% of its mean size."}}, "decomposition_in_the_gas": {"method": "Single points in Gaussian bases in our DFT code, on PBE0-D3(BJ) structures, for the single steps that a search with the learned potential OrbMol-v2 found likeliest. Saddles have transition-state theory's rates, and bonds that break without one a ceiling, from rejoining at every collision. The rates are for 10 Pa of the vapour in 100 Pa of N2, and are forward ones alone, so less is lost where the products rejoin. Surfaces, chains and routes of several steps aren't counted, and can be far faster. Against 5 measured rates of silanes' and aluminium alkyls' eliminations at high pressure, the rates were off by a mean factor of 18.1 in ωB97M-V, 19.8 in PBE0-D3(BJ) and 86.0 in r²SCAN-D4. As free-energy barriers, in ωB97M-V, 8 differences between them of over 0.2 eV (0.68 on average) were 29% off, and 100% had the right sign. So ωB97M-V missed our pass mark (tenfold, with differences under 50% off and 85% right in sign). No transition metal's rate was checked, nor the slowing at low pressure. These rates aren't in the simulation.", "Mo(N(CH3)2)4": {"fastest_at_400_°C": "Mo(N(CH3)2)4 → Mo(N(CH3)2)3(CH3N) + CH3", "log10 of a ceiling on the calculated channels' forward rate per second at 200, 300 and 400 °C": {"ωB97M-V": [-1.0, 2.5, 5.1], "PBE0-D3(BJ)": [0.7, 4.1, 6.2], "r²SCAN-D4": [4.8, 6.6, 6.8], "ωB97M(2)": [0.7, 4.1, 6.2]}}, "O3": {"fastest_at_400_°C": "O3 → O2 + O", "log10 of a ceiling on the calculated channels' forward rate per second at 200, 300 and 400 °C": {"ωB97M-V": [0.5, 1.8, 2.7], "PBE0-D3(BJ)": [0.5, 1.8, 2.7], "r²SCAN-D4": [-1.4, 0.2, 1.4], "ωB97M(2)": [0.3, 1.6, 2.5], "CCSD(T)": [-1.6, 0.1, 1.3]}}}}, "simulated_growth": {"about": "Simulated every 25 °C. Growth is the metal's atoms a nm² in the last cycle, and counts from 0.15. It's unlimited, as in chemical vapour deposition, if it's over 30 or if a dose of the precursor by itself still deposits over a quarter as much after 200 to 1,900 s of it, on the shared steps, which lack any traps or routes that this cycle's add. That deposit may then still be changing, by tenfold or more. What one reactant deposits otherwise is named at about that share, and etching is a net loss of the metal. Such rates assume an endless supply of gas. Self-limited growth needn't be saturated, since the cycle may clear the residues that stop a reactant by itself. A window is where growth is self-limited, the metal's share of the deposit is within 9 at.% of the film's, the precursor doesn't go on depositing with its residues, and no foreign solid is named. One is named only if it's favoured at the end of every dose (in unlimited growth, of the precursor's), among the elements and the incomplete set of compounds, nearly all binary, that were calculated. The face also has to hold over one atom a nm² of each of its foreign elements, even if only in whole ligands, so a solid may be favoured within a window too. Of several, the one that gains most for each of its atoms is named, though another may be more stable. All four functionals put every checked deposition from a halide, a carbonyl or RuO4 too far uphill, by about half of its enthalpy's mean size, so a lack of growth, or etching, may be false even where they agree.", "doubt": "With O2 or O3 alone, all 12 checked published processes of Co, Cu, Ni and W gave oxides, which can't grow in these cycles, so the growth of metallic Mo is probably false. The precursor's carbon has no sink in the model's main runs, so any that stays shuts the face, and limits the growth by assumption. A lack of deposition by the precursor alone, or a window's upper end, is therefore no sign that it's stable. In the other limit, if its carbon can also become graphite with no barrier, which may be too easy, the precursor alone first goes on depositing at 225 °C in rev-vdW-DF2. Only bare C atoms and chains become graphite, so any other fragments can jam the face, and delay that by over 100 K. MoO3 leaves as fast as its vapour pressure in the model allows at 625 to 650 °C in rev-vdW-DF2; 350 to 375 °C in RPBE. That rate is an upper bound, and the pressure can be several powers of ten off, so any etching, onset or end of growth there is unsure. Up to 400 °C the film is etched as MoO3 in only some functionals (350 to 400 °C in RPBE), so that may be their error. At 350 °C that gas's vapour pressure is about 1e-16 Pa in rev-vdW-DF2, 1e-20 Pa in r²SCAN+rVV10, 1e-17 Pa in optB88-vdW and 1e-5 Pa in RPBE. Near or below the simulated amounts of N* and O*, DFT's layers rebuild the face or react, so their saturation is unsure, and a real face may go on reacting. Whether rev-vdW-DF2 has a window rests on which adsorbates are assumed to crowd each other.", "rev-vdW-DF2": {"outcomes": {"50 to 275 °C": "no growth of Mo, with solid MoO2 favoured", "300 to 325 °C": "self-limited growth, with solid MoO2 favoured", "350 to 650 °C": "self-limited growth"}, "°C": [100, 150, 200, 250, 300, 350, 400], "Mo in a cycle": [0, 0, 0, 0, 1.2, 2.2, 2.5], "Mo from the precursor alone, with no sink for its carbon": [0, 0, 0.0052, 0.016, 0.0051, 0, 0], "Mo from the precursor alone, if its residues can form solids, and its carbon graphite, with no barrier": [0.013, 0.007, 0.056, 0.54, 3.3, 11, 14], "C left in broken ligands by its first dose": [9.5, 8.7, 7.9, 7.2, 7.8, 10, 11], "at_275_°C_where_the_cycles_give_no_growth": {"left_on_each_nm2": {"O*": 12, "MoO3*": 3.4, "MoO2*": 0.78}, "most_limiting_step": "The face is still slowly filling with C, of which the doses remove less than they bring."}}, "r²SCAN+rVV10": {"outcomes": {"50 to 325 °C": "no growth of Mo, with solid MoO2 favoured", "350 to 375 °C": "self-limited growth, with solid MoO2 favoured", "400 to 650 °C": "self-limited growth"}, "°C": [100, 150, 200, 250, 300, 350, 400], "Mo in a cycle": [0, 0, 0, 0, 0, 1.8, 2.2], "Mo from the precursor alone, with no sink for its carbon": [0, 0, 0, 0, 0.0067, 0, 0], "Mo from the precursor alone, if its residues can form solids, and its carbon graphite, with no barrier": [0.023, 0.0077, 0.015, 0.21, 6.7, 12], "C left in broken ligands by its first dose": [8.6, 8.6, 8.4, 7.8, 8.0, 9.1, 11], "at_325_°C_where_the_cycles_give_no_growth": {"left_on_each_nm2": {"O*": 11, "MoO2*": 2.6, "MoO3*": 2.4}, "most_limiting_step": "The face is still slowly filling with C, of which the doses remove less than they bring."}}, "optB88-vdW": {"outcomes": {"50 to 300 °C": "no growth of Mo, with solid MoO2 favoured", "325 to 350 °C": "self-limited growth, with solid MoO2 favoured", "375 to 650 °C": "self-limited growth"}, "°C": [100, 150, 200, 250, 300, 350, 400], "Mo in a cycle": [0, 0, 0, 0, 0, 2.4, 2.8], "Mo from the precursor alone, with no sink for its carbon": [0, 0, 0, 0.028, 0.012, 0, 0], "Mo from the precursor alone, if its residues can form solids, and its carbon graphite, with no barrier": [0.049, 0.044, 0.053, 0.33, 1.7, 9.3, 42], "C left in broken ligands by its first dose": [9.7, 9.0, 8.7, 7.3, 7.7, 9.5, 11]}, "RPBE": {"outcomes": {"50 to 325 °C": "no growth of Mo, with solid Mo4O11 favoured", "350 to 400 °C": "etching, with solid Mo4O11 favoured", "425 °C": "etching", "450 °C": "etching, with solid Mo4O11 favoured", "475 to 650 °C": "etching"}, "°C": [100, 150, 200, 250, 300, 350, 400], "Mo in a cycle": [0, 0, 0, 0, 0, -3.3, -7.5], "Mo from the precursor alone, with no sink for its carbon": [0, 0, 0, 0, 0, 0, 0], "Mo from the precursor alone, if its residues can form solids, and its carbon graphite, with no barrier": [0, 0, 0, 0, 0, 0, 0], "C left in broken ligands by its first dose": [3.7, 2.8, 2.1, 1.5, 1.1, 0.78, 0.59], "at_325_°C_where_the_cycles_give_no_growth": {"most_limiting_step": "The face is still slowly filling with C, of which the doses remove less than they bring."}}, "rev-vdW-DF2, if every adsorbate crowds every other": {"50 to 150 °C": "no growth of Mo, with solid C favoured", "175 to 450 °C": "no growth of Mo, with solid C favoured; the precursor by itself deposits more if its residues can form MoC", "475 to 550 °C": "no growth of Mo, with solid MoO2 favoured; the precursor by itself deposits more if its residues can form MoC", "575 °C": "self-limited growth, with solid Mo2C favoured", "600 °C": "self-limited growth, with solid MoC favoured", "625 °C": "no growth of Mo, with solid MoO2 favoured; the precursor by itself deposits more if its residues can form MoC", "650 °C": "etching, with solid MoO2 favoured; the precursor by itself deposits more if its residues can form MoC"}}, "one_simulated_cycle": {"about": "Cycle 5 of rev-vdW-DF2's simulation at 375 °C, on each nm². Only the largest amounts are given.", "doses": [{"dose": "Mo(N(CH3)2)4", "gases_given_off_less_taken_up": {"H2(g)": 27, "CO2(g)": 5.9, "N2(g)": 4.5, "Mo(N(CH3)2)4(g)": -2.3, "CO(g)": 1.1, "CH3NCH2(g)": 0.43}, "left_after_its_purge": {"C2*": 5.4, "MoO2*": 3.1, "O*": 1.4, "MoO3*": 1.1, "Mo*": 0.84, "N*": 0.46}}, {"dose": "O3", "gases_given_off_less_taken_up": {"O2(g)": 22000000, "O3(g)": -15000000, "CO2(g)": 11}, "left_after_its_purge": {"O*": 12, "MoO3*": 3.1, "MoO2*": 1.0, "Mo*": 0.84, "N*": 0.45}}]}, "simulated_window_up_to_400_°C": {"rev-vdW-DF2": "350 to 400 °C", "r²SCAN+rVV10": "400 °C", "optB88-vdW": "375 to 400 °C", "RPBE": "none", "agreement": "The functionals disagree on whether there is one.", "rev-vdW-DF2, if every adsorbate crowds every other": "none", "rev-vdW-DF2, if the steps whose tops weren't found have no barrier": "350 to 400 °C", "what the precursor's own deposition leaves of each window if its carbon can also become graphite with no barrier": {"rev-vdW-DF2": "none", "r²SCAN+rVV10": "none", "optB88-vdW": "none"}, "caveat": "Within rev-vdW-DF2's window, a long dose of the precursor by itself favours solid MoC. It might go on decomposing on that solid, which the model can't show, so a real window may end far lower.", "solids_within_a_cycle": "At 375 °C rev-vdW-DF2 favours solid MoC after Mo(N(CH3)2)4, by 0.30 eV an atom; and MoO2 after O3, by 1.54 eV an atom. The model keeps such atoms on top, for another dose to remove, so a real film may be less pure, or that solid.", "self-limited growth, without the window's other conditions": {"rev-vdW-DF2": "300 to 400 °C", "r²SCAN+rVV10": "350 to 400 °C", "optB88-vdW": "325 to 400 °C", "RPBE": "none"}}}